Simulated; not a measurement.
{"molecule": "Y(OH)", "what": "How hydroxoyttrium ionises, takes up an electron and breaks into ions, in the gas", "formula": "HOY", "ligands": {"OH": "hydroxo"}, "about": "Each species is calculated as one molecule in vacuum, in its lowest form found. Molecules are chosen to fill series, and some have never been made.", "series": ["The ions of M(OH), in the gas", "The ions of YX, in the gas", "The ions of Y(OH)ₙ, in the gas", "Ions by the loss of OH from M(OH), in the gas", "Ions by the loss of X from YX, in the gas", "Ions by the loss of OH from Y(OH)ₙ, in the gas"], "method": {"program": "PySCF 2.15.1, with density fitting. Our own code converges most of its orbitals, by direct minimisation, moves the atoms, and does some of its sums in a faster order.", "structures": "Relaxed in ωB97X-D3(BJ) and def2-TZVP (def2-SVP on C and H past 12 atoms), with core potentials beyond Kr, and with diffuse s and p functions for an anion. Differences of its forces gave the harmonic vibrations. Hirshfeld's charges and spins rest on spherical, spin-restricted Hartree–Fock atoms in their ground configurations, with fractional fillings.", "search": "A neutral's shapes, conformers and spins were searched with the learned potential OrbMol-v2, and then with DFT. Each ion was relaxed in its likely spins, first in def2-SVP, from the neutral's structure, from forms that the potential proposed and, with up to 8 atoms, from stretched and bent ones. It's the lowest form that any start reached, even if its bonds changed. Other isomers weren't searched for, and may lie lower.", "energies": "Differences of single points on those structures, with all electrons and scalar relativity (X2C), in x2c-TZVPPall with diffuse s, p and d functions (on H, x2c-TZVPall with a diffuse s). Each electronic state is the lowest found in ωB97X-D3(BJ), and the other methods start from it. Open shells are unrestricted, and so is a singlet where that was found to lower it. The main method is ωB97M-V, whose VV10 term is added after convergence, and B2GP-PLYP is a double hybrid. Each species has the spin that is lowest in ωB97M-V, unless all three other functionals put another lower. PBE0, and r²SCAN more so, tend to spread a hole or an extra electron too widely, which makes such ions too stable. An anion counts only if it holds its electron, in ωB97M-V and at its own structure, since the energy of one that doesn't depends on the basis.", "CCSD(T)": "On BHandHLYP's determinant of the same state, in x2c-QZVPPall with diffuse s to f functions (on H, x2c-TZVPPall with diffuse s and p). The empty orbitals are cut to the natural ones with fillings over about 10⁻⁴, and MP2 adds the rest. The valence is correlated, with the outer core of groups 1 to 12 and the filled d shell of groups 13 and 14. It isn't extrapolated to a complete basis.", "shared_terms": "Every method's value includes the same spin–orbit shift, from two-component X2C with Boettger's screening, in a split-valence basis, with 30% exact and 70% non-collinear Slater exchange, whose spin part is scaled where a transition metal's spin would otherwise change. In tests that scaling itself lowered a state by up to 0.14 eV (2% of an ionisation energy), and which states had it isn't recorded. The shift can also miss much of a degenerate level's lowering, which matters most in small radicals of heavy metals. Adiabatic values and thresholds are for 0 K, with the same unscaled zero-point energies. Vertical ones have none. An affinity is positive where the anion lies below the neutral.", "neutrals_whose_search_was_refined_in_PBE0-D3(BJ)_in_dft": ["OH"]}, "checks_against_measurements": ["On 24 measured vertical ionisation energies of transition metals' compounds (d⁰ and d¹⁰ halides and oxides, metallocenes and two carbonyls), ωB97M-V is off by a mean of 0.22 eV (2.3%), which passes the limit of 5% that was set beforehand, as do its trends. It had no case like this one, so this counts as unchecked.", "On 23 measured adiabatic ionisation energies of transition metals' compounds (small oxides, carbonyls, Cp compounds and three monofluorides), ωB97M-V is off by a mean of 0.22 eV (2.9%), which passes the limit of 5% that was set beforehand, as do its trends. It had no case like this one, so this counts as unchecked.", "On 16 measured thresholds of dissociative ionisation (of halomethanes, three hydrides and three carbonyls), ωB97M-V is off by a mean of 0.25 eV (2.1%), which passes the limit of 3% that was set beforehand, as do its trends. It had no case like this one, so this counts as unchecked.", "Vertical affinities and the other thresholds have no check of their own."], "check_of_the_search": "120 of these molecules, of up to 25 atoms, were drawn at random and calculated again from other starts, with twice the search. Of 63 main-group ones, 59 kept their ionisation energies and adiabatic affinity within 0.05 eV (about 0.5% of an ionisation energy), and in 1 a value changed by over 0.2 eV or only one search found the ion. Of 57 with a transition metal, 54 kept their ionisation energies and adiabatic affinity within 0.05 eV (about 0.5% of an ionisation energy), and in none a value changed by over 0.2 eV or only one search found the ion.", "check_in_a_second_code": "Psi4 1.11 repeated ωB97M-V's single points for 56 small molecules drawn at random, from its own first guess and with no search for the electronic state. Of 99 adiabatic ionisation energies and affinities, 88 agree within 0.02 eV (about 0.2% of an ionisation energy, or 1% of an affinity), and 9 differ by over 0.1 eV. In 8 of those Psi4's total energies are the higher, as they would be if it stopped in a higher state. The median difference is 0.3 meV. ", "doubts": ["One determinant may give only part of the spin–orbit lowering of the free Y, so thresholds that produce it may be too high.", "Some of these results are doubtful; see the notes after them."], "ionisation": {"vertical_ionisation_energy": {"eV": {"ωB97M-V": 6.22, "PBE0-D3(BJ)": 6.04, "r²SCAN-D4": 5.84, "B2GP-PLYP-D3(BJ)": 6.13, "CCSD(T)": 6.27}, "agreement": "They agree on its sign, and span 0.43 eV (7% of ωB97M-V's).", "of_which_eV": {"spin–orbit": 0.0}}, "adiabatic_ionisation_energy": {"eV": {"ωB97M-V": 6.19, "PBE0-D3(BJ)": 5.99, "r²SCAN-D4": 5.81, "B2GP-PLYP-D3(BJ)": 6.1, "CCSD(T)": 6.24}, "agreement": "They agree on its sign, and span 0.43 eV (7% of ωB97M-V's).", "of_which_eV": {"zero-point": 0.02, "spin–orbit": 0.0}}, "the_ion's_relaxation_from_the_neutral's_structure_in_ωB97M-V_eV": -0.05, "the_orbital_that_is_emptied_in_ωB97M-V": {"percent_on": {"Y 5s": 88, "Y 4d": 6, "beyond the free atoms' filled and partly filled shells": 5}, "rms_radius_Å": 2.2, "without_that_electron_it_is_a": "doublet"}}, "attachment": {"notes": ["At the neutral's structure, Y(OH)⁻ isn't bound in these calculations, so no vertical affinity is given.", "The lowest form found of Y(OH)⁻ doesn't hold its electron in ωB97M-V."]}, "breaking": {"a_threshold_is": "The least energy that an electron has to bring, for two parts at rest in their lowest forms. An ion can appear later than that, since no barrier or rate of breaking is calculated, and attachment happens only at the molecule's resonances, which aren't calculated either. A negative threshold means that the step gives out energy. To break a bond into neutrals or an ion pair, an electron usually has to excite the molecule first, which can take several eV more than the energy given. Only the breaks that are listed were calculated, and another, such as one within a ligand or the loss of H2 or HX, may need less.", "breaks": [{"parts": [{"species": "Y", "name": "yttrium atom", "spins": {"Y": "doublet", "Y⁺": "singlet"}, "in_ωB97M-V_eV": {"adiabatic ionisation energy": 6.17}, "notes": ["The lowest form found of Y⁻ doesn't hold its electron in ωB97M-V."]}, {"species": "OH", "name": "hydroxyl radical", "spins": {"OH": "doublet", "OH⁺": "triplet", "OH⁻": "singlet"}, "in_ωB97M-V_eV": {"adiabatic ionisation energy": 12.98, "adiabatic electron affinity": 1.7}}], "thresholds": [{"bond dissociation energy at 0 K": "Y(OH) → Y + OH", "eV": {"ωB97M-V": 5.58, "PBE0-D3(BJ)": 5.43, "r²SCAN-D4": 5.28, "B2GP-PLYP-D3(BJ)": 5.67, "CCSD(T)": 5.74}, "agreement": "They agree on its sign, and span 0.46 eV (8% of ωB97M-V's).", "of_which_eV": {"zero-point": -0.1, "spin–orbit": -0.04}}, {"dissociative ionisation": "e⁻ + Y(OH) → Y⁺ + OH + 2 e⁻", "eV": {"ωB97M-V": 11.75, "PBE0-D3(BJ)": 11.68, "r²SCAN-D4": 11.44, "B2GP-PLYP-D3(BJ)": 11.8, "CCSD(T)": 11.86}, "agreement": "They agree on its sign, and span 0.42 eV (4% of ωB97M-V's).", "of_which_eV": {"zero-point": -0.1, "spin–orbit": -0.01}, "dissociation_energy_of_Y(OH)⁺_into_these_in_ωB97M-V_eV": 5.56}, {"dissociative ionisation": "e⁻ + Y(OH) → Y + OH⁺ + 2 e⁻", "eV": {"ωB97M-V": 18.55, "PBE0-D3(BJ)": 18.39, "r²SCAN-D4": 18.27, "B2GP-PLYP-D3(BJ)": 18.6, "CCSD(T)": 18.67}, "agreement": "They agree on its sign, and span 0.40 eV (2% of ωB97M-V's).", "of_which_eV": {"zero-point": -0.14, "spin–orbit": -0.04}, "dissociation_energy_of_Y(OH)⁺_into_these_in_ωB97M-V_eV": 12.37}, {"dissociative attachment": "e⁻ + Y(OH) → Y + OH⁻", "eV": {"ωB97M-V": 3.87, "PBE0-D3(BJ)": 3.85, "r²SCAN-D4": 3.67, "B2GP-PLYP-D3(BJ)": 3.94, "CCSD(T)": 3.96}, "agreement": "They agree on its sign, and span 0.29 eV (7% of ωB97M-V's).", "of_which_eV": {"zero-point": -0.1, "spin–orbit": -0.04}}, {"ion pair": "e⁻ + Y(OH) → Y⁺ + OH⁻ + e⁻", "eV": {"ωB97M-V": 10.04, "PBE0-D3(BJ)": 10.1, "r²SCAN-D4": 9.83, "B2GP-PLYP-D3(BJ)": 10.06, "CCSD(T)": 10.08}, "agreement": "They agree on its sign, and span 0.27 eV (3% of ωB97M-V's).", "of_which_eV": {"zero-point": -0.1, "spin–orbit": -0.01}}]}], "notes": ["In ωB97M-V the lowest dissociative ionisation here is e⁻ + Y(OH) → Y⁺ + OH + 2 e⁻, at 11.75 eV. It's the lowest in the other methods too."]}, "structures": [{"species": "Y(OH)", "spin": "singlet", "spins_relaxed": ["singlet", "triplet"], "starts_relaxed": {"by the learned potential": 18, "by DFT": 10}, "in_ωB97X-D3(BJ)": {"parts": [{"part": "Y", "count": 1, "Hirshfeld_charge_e": 0.27}, {"part": "OH", "count": 1, "distances_Å": {"Y–O": 1.954}, "Hirshfeld_charge_e": -0.27}], "zero_point_energy_eV": 0.33, "harmonic_wavenumbers_cm⁻¹": "321 333 680 3994", "atoms_Å": "Y 0.000 0.000 0.000; O -0.796 -1.658 0.659; H -1.182 -2.470 0.977"}}, {"species": "Y(OH)⁺", "spin": "doublet", "⟨S²⟩_in_ωB97M-V": 0.75, "starts_relaxed": {"by the learned potential": 14, "by DFT": 5}, "in_ωB97X-D3(BJ)": {"parts": [{"part": "Y", "count": 1, "Hirshfeld_charge_e": 1.17, "Hirshfeld_spin": 0.98}, {"part": "OH", "count": 1, "distances_Å": {"Y–O": 1.899}, "Hirshfeld_charge_e": -0.17, "Hirshfeld_spin": 0.02}], "zero_point_energy_eV": 0.348, "harmonic_wavenumbers_cm⁻¹": "465 475 767 3908", "atoms_Å": "Y 0.000 0.000 0.000; O -0.789 -1.604 0.639; H -1.190 -2.417 0.959"}}], "notes_on_the_results": {"doubts": ["The methods disagree on the spin of Y⁺: the triplet is lower in PBE0-D3(BJ) and r²SCAN-D4, by up to 0.10 eV. The relaxed Y⁺ is taken as the singlet in every method.", "In ωB97M-V, Y⁺ is a mixture of spins (⟨S²⟩ is 0.51, against 0.00 for a pure singlet), and no energy is corrected for that."]}, "run_times": ["search over shapes, conformers and spins, with the learned potential OrbMol-v2 (3 atoms): 11 s on 4 vCPUs (AMD EPYC).", "ωB97X-D3(BJ) relaxations of a neutral species, with its vibrations, and its single points in four functionals and with spin–orbit coupling, and its ions at that structure, its Hartree–Fock orbitals and its dipole in small fields, in PySCF, 3 runs (1 to 3 atoms): 21 to 188 s each on 4 vCPUs (AMD EPYC).", "CCSD(T) in a quadruple-zeta basis, in PySCF, 7 runs (1 to 3 atoms): 8 to 42 s each on 4 vCPUs (AMD EPYC).", "search over the ions' shapes, conformers and spins, with the learned potential OrbMol-v2 (3 atoms): 14 s on 4 vCPUs (AMD EPYC).", "ωB97X-D3(BJ) relaxations of a cation, with its vibrations, and its single points in four functionals and with spin–orbit coupling, in PySCF, 3 runs (1 to 3 atoms): 16 to 76 s each on 4 vCPUs (AMD EPYC).", "ωB97X-D3(BJ) relaxations of an anion, in PySCF, 2 runs (1 to 3 atoms): 60 to 123 s each on 4 vCPUs (AMD EPYC).", "ωB97X-D3(BJ) relaxations of an anion, with its vibrations, and its single points in four functionals and with spin–orbit coupling, in PySCF (2 atoms): 16 s on 4 vCPUs (AMD EPYC)."]}